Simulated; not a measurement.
{"formula": "Ba2CeZrS6", "space_group": "P2_1/c", "property": "spin–orbit splittings at the band edges", "method": {"name": "r²SCAN with spin–orbit coupling", "program": "dft", "known_error": "In our tests on 11 semiconductors with no atom heavier than tellurium, r²SCAN's split-off energies were typically 5% under the measured ones (in Carrier and Wei, arXiv:cond-mat/0403409), while its gaps are usually too narrow, and its spin splittings have had only one test against measurement (Sakano et al., arXiv:1205.3005)."}, "notes": ["The bands, and so the gap, were made self-consistent with spin–orbit coupling, with no atom moved.", "The crystal has an inversion, which with time reversal keeps every level twofold, so no band's spins are split.", "Coordinates of k are in the reciprocal axes of the conventional cell.", "The remaining notes are on the crystal's structure and ground state.", "r²SCAN leaves the 4f electron of trivalent Ce at the Fermi level, which can make an insulator a metal. A partly filled 4f shell has several states in r²SCAN, and a calculation can end in one that is up to 0.1 eV per atom above the lowest.", "The gap in r²SCAN+rVV10 is typically 20 to 30% too narrow, by our tests."], "caution": "The crystal's structure or ground state is in some doubt; see the notes after the results.", "values": {"r²SCAN_gap_without_the_coupling_eV": 1.28, "r²SCAN_gap_with_the_coupling_eV": 1.18, "valence_top_at": "zone-boundary point k = (0.5, 0.5, −0.5)", "conduction_bottom_at": "zone-boundary point k = (0.5, 0, 0)", "valence_spin_splitting_meV": 0, "valence_spin_splitting_coefficient_α_eV_Å": 0, "conduction_spin_splitting_meV": 0, "conduction_spin_splitting_coefficient_α_eV_Å": 0}, "structure": {"cell": {"a": 7.111, "b": 7.325, "c": 12.414, "beta": 124.71}, "sites": [["Ba", "4e", 0.265, 0.0582, 0.7504], ["Ce", "2a", 0, 0, 0], ["Zr", "2d", 0.5, 0, 0.5], ["S", "4e", 0.18, 0.0128, 0.2569], ["S", "4e", 0.2506, 0.6981, 0.0402], ["S", "4e", 0.344, 0.2112, 0.0404]], "relaxed_in": "r²SCAN+rVV10", "starting_structure": "a calculated one from the Alexandria database"}, "ground_state": {"method": "r²SCAN+rVV10", "program": "dft", "energy_above_hull_meV_per_atom": 10, "magnetic_order": "none"}, "notes_on_the_results": {"notes": ["Without the coupling, neither edge is a threefold level that lies clear of the other bands, so no split-off energy is given.", "The remaining notes are on the crystal's structure and ground state.", "Its Ce comes out tetravalent, with no moment, which is doubtful in a compound without N, O, F or Cl: in our tests Ce was trivalent in all 30 such compounds that had a gap and a measured structure, though most of their formulas ask for that. So the real crystal, if it exists, may have moments on Ce, and then a narrower gap or none, whatever the method's usual error."]}, "run_times": {"this_property": ["r²SCAN single point (20 atoms, 24 k-points): 26 s on 4 vCPUs (Intel Xeon).", "r²SCAN single point (20 atoms, 72 k-points): 7 s on 16 vCPUs (AMD EPYC).", "r²SCAN single point with band energies, 2 runs (20 atoms, 24 k-points): 11 s (bands at 41 k-points) and 17 s (bands at 55 k-points) on 16 vCPUs (Intel Xeon).", "r²SCAN+SOC single point with band energies (20 atoms, 24 k-points, with a search for the band edges over many further k-points): 24 s on 16 vCPUs (AMD EPYC).", "Together these used 17 vCPU-minutes."]}}